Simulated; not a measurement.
{"subject": "A step of wet etching: the Si–Si bond of SiH₃–SiH₃, attacked in water by water, with 3 further water molecules", "context": "The cluster is a free molecule that stands for one site of silicon, with no lattice to hold it. The etchant is met in rinses and every aqueous bath. Clusters and etchants are crossed systematically, so this needn't be a workable etch, and one step's rate isn't a film's etch rate.", "cluster_smiles": "[SiH3:1][SiH3:2]", "etchant_smiles": "[OH2:3]", "numbered_atoms": "1 is the centre, 2 leaves it, and 3 or an atom like it attacks. Protons on N, O, S and halogens are free to move, so the names are of the starting forms.", "total_charge": 0, "method": {"search": "A learned potential (OrbMol-v2), with a correction for the solvent that we fitted to DFT, searched at random for the complexes, intermediates and saddles, with protons passing directly or by way of the other molecules. It kept only paths on which the named etchant breaks the named bond, though a water may bind the centre too, and which leave the cluster's other bonds whole. So an attack by another of the molecules, on another bond or on a capping group may be faster. Most of that search ran on a quicker network that we taught to copy the potential, which then refined the lowest. All structures are closed shells, so no path by way of radicals, or of the solid's own electrons and holes, was searched.", "structures_and_vibrations": "B3LYP-D4 in PySCF, in a C-PCM continuum of water with SMD's radii (but at least 2 Å for metals), then converged the lowest candidates, followed each saddle downhill to both its ends by relaxations in short steps, and gave the vibrations, by differences of its forces. Its basis is def2-SVP on H to F, and def2-TZVP on heavier atoms without the main groups' f functions, with diffuse functions on N, chalcogens and halogens. Every structure, vibration and energy here is from DFT or beyond. ", "energies": "Final energies are single points by PySCF, in the def2-TZVPD basis with density fitting, in SMD's continuum of water at 25 °C, with SMD18's radii for Br and I and at least 2 Å for each metal. Elements past Kr have def2's scalar-relativistic core potentials, and there is no other relativity, no spin–orbit coupling and no counterpoise correction. The second continuum is C-PCM, with 1.2 times the van der Waals radii (1.32 Å for H, and at least 2.4 Å for metals) and no surface tensions. The values in a vacuum are on the same structures. There most ions with two or more negative charges don't bind their last electrons, which only the basis holds in. CCSD(T) is a composite estimate of its basis limit in a vacuum, with ωB97M-V's solvation energy added: Hartree–Fock in quadruple zeta, MP2's correlation extrapolated from triple and quadruple zeta (both by PySCF), and Psi4's DLPNO-CCSD(T) less its local MP2 in triple zeta, with its normal cut-offs, but for a tight one on pairs and looser ones on triples. The bases are jun-cc-pV(n+d)Z for H, B to F and Al to Cl, cc-pwCVnZ for the d block, and aug-cc-pwCVnZ less its highest diffuse shell for the heavier p block, with core potentials from Cu on. The d block's outer cores and the heavier p block's d shells are correlated, and other cores are frozen. On 14 small reactions of ours, the local approximation was 0.014 eV (0.6% of their mean size) from canonical CCSD(T) on average, and at most 0.04 eV (3%), and bound every complex a little too weakly.", "charges_and_bond_orders": "Charges, Wiberg's bond orders (both in intrinsic atomic orbitals) and frontier levels are ωB97M-V's in SMD. Atoms are numbered by their lines in that point's own structure, and angles are in degrees.", "free_energies": "A free energy adds to each method's energy the zero-point and thermal terms of a rigid rotor and harmonic oscillator, with Grimme's free-rotor entropy for soft modes, at 1 mol/L. Each state is the lowest arrangement that was found for it, with no symmetry number or entropy of conformers, so values are for one bond. Changes of conformer and of hydrogen bonds, the moves of protons away from an intermediate's centre or within the reactants' and products' complexes, and a metal's uptake of water are all taken to be fast.", "barriers_and_rates": "The barrier is the largest rise in free energy along the path, from the separate reactants, their complex, or any intermediate that is reached before that rise's top. B3LYP-D4, with estimated thermal terms, judges which minima off the path are so reached. But where such a minimum seemed deep enough to raise the barrier, and its way in lay within about 30 kJ/mol of that top, ωB97M-V at 25 °C settles it for all methods. Every method's barrier is along the path that is lowest by ωB97M-V, which needn't be its own lowest. Rates are Eyring's, with no tunnelling or recrossing. The continuum is that of pure water at 25 °C at every temperature, which is a rough stand-in for a hot or concentrated bath, and its own entropy is counted in the energy. Bringing molecules together costs a gas's entropy here, so a barrier from the separate reactants probably grows too fast with temperature, by roughly 15 kJ/mol in 100 K, and these rates give no reliable activation energy."}, "known_errors": "These calculations missed their check against measurements, in every method. On 31 measured rates of molecules in water, ωB97M-V's barriers are 13 kJ/mol (17%) off on average, which is over a hundredfold in rate. It orders 49 of 53 clearly different pairs of molecules' rates rightly, but its differences are about as far off as the measured ones are large. Against 19 etch rates of Si, Ge and their compounds, each taken as one site's barrier, it's 27 kJ/mol (30%) off, and orders only 16 of 21 clear pairs rightly, so it doesn't predict selectivities. Its 22 activation energies are 30 kJ/mol (51%) too low on average. No molecule tested an oxidation, fluoride's attack on Si, or any bond of Si or Ge but Si–O, and nothing tested HfO₂, ZrO₂, a low-k film or any III–V compound but AlN. For Si–Si and Si–H bonds, ωB97M-V's barriers are 4 kJ/mol (5%) off on average against five etch rates of silicon, in baths with no oxidant. In our own tests, three new searches in place of the one, with an earlier and less thorough way of following them up, moved 102 barriers by 4 kJ/mol (6%) on average, 13 of them by over 10, and by at most 26. Converging and vibrating the structures again in a triple-zeta basis on every atom moved 21 smaller cases' barriers by 1.2 kJ/mol (1.4%) on average, and by at most 4. The forces leave out the grid's response. Adding it, on a finer grid, moved 34 structures' free energies by 0.3 kJ/mol on average (0.4% of a typical barrier), and by at most 3.", "separate_reactants": {"about": "The zero of every level is the cluster alone at 1 mol/L, and the etchant together with its waters at 13.8 mol/L, which is pure water's 55.3 shared among such clusters, each in the continuum.", "cluster": {"centre": "Si1", "centre's_charge": 0.39, "centre's_neighbours": [{"atoms": "Si1–Si2", "group": "SiH₃, which leaves", "length_ang": 2.348, "bond_order": 1.01, "charge": 0.39}, {"atoms": "Si1–H3", "group": "H", "length_ang": 1.487, "bond_order": 0.96, "charge": -0.13, "angle_from_the_leaving_atom": 110}, {"atoms": "Si1–H4", "group": "H", "length_ang": 1.487, "bond_order": 0.96, "charge": -0.13, "angle_from_the_leaving_atom": 110}, {"atoms": "Si1–H5", "group": "H", "length_ang": 1.487, "bond_order": 0.96, "charge": -0.13, "angle_from_the_leaving_atom": 110}], "highest_filled_eV": -10.248, "lowest_empty_eV": 1.155}, "etchant_with_its_waters": {"molecules": "4 H₂O", "highest_filled_eV": -11.552}}, "mechanism": "direct: no adduct of the new group was found to lie on the path", "lowest_path_found": [{"point": "the reactants' complex", "molecules": "Si₂H₆ + 4 H₂O", "free_energy_at_25_C_kJ_per_mol": {"ωB97M-V": 18.4, "PBE0-D3(BJ)": 17.0, "r²SCAN-D4": 17.8, "LC-ωPBE-D3(BJ)": 17.5, "CCSD(T)": 19.9, "ωB97M-V in C-PCM": 24.2}, "energy_without_thermal_terms_by_ωB97M-V_kJ_per_mol": -14.4, "centre": "Si1", "centre's_charge": 0.39, "centre's_neighbours": [{"atoms": "Si1–Si2", "group": "SiH₃, which leaves", "length_ang": 2.348, "bond_order": 1.01, "charge": 0.38}, {"atoms": "Si1–H7", "group": "H", "length_ang": 1.486, "bond_order": 0.96, "charge": -0.13, "angle_from_the_leaving_atom": 111}, {"atoms": "Si1–H8", "group": "H", "length_ang": 1.487, "bond_order": 0.96, "charge": -0.13, "angle_from_the_leaving_atom": 110}, {"atoms": "Si1–H9", "group": "H", "length_ang": 1.487, "bond_order": 0.96, "charge": -0.13, "angle_from_the_leaving_atom": 110}], "imaginary_modes_counted_as_real_per_cm": ["13i"]}, {"point": "saddle 1", "what": "Between the two ends of its descents, Si1–O3 forms, Si1–Si2 breaks, H17 moves from O3 to O5 and H18 moves from O5 to O6.", "unstable_mode_per_cm": "71i", "that_mode_mostly_changes": ["Si1–Si2"], "free_energy_at_25_C_kJ_per_mol": {"ωB97M-V": 132.0, "PBE0-D3(BJ)": 127.3, "r²SCAN-D4": 124.6, "LC-ωPBE-D3(BJ)": 141.9, "CCSD(T)": 149.2, "ωB97M-V in C-PCM": 143.1}, "energy_without_thermal_terms_by_ωB97M-V_kJ_per_mol": 94.7, "centre": "Si1", "centre's_charge": 0.85, "centre's_neighbours": [{"atoms": "Si1–Si2", "group": "SiH₃, which leaves", "length_ang": 2.935, "bond_order": 0.41, "charge": -0.13}, {"atoms": "Si1–O3", "group": "OH", "length_ang": 1.741, "bond_order": 0.56, "charge": -0.9, "hydrogen_bonds_accepted": 1, "angle_from_the_leaving_atom": 174}, {"atoms": "Si1–H7", "group": "H", "length_ang": 1.474, "bond_order": 0.91, "charge": -0.18, "angle_from_the_leaving_atom": 84}, {"atoms": "Si1–H8", "group": "H", "length_ang": 1.482, "bond_order": 0.9, "charge": -0.17, "angle_from_the_leaving_atom": 72}, {"atoms": "Si1–H9", "group": "H", "length_ang": 1.479, "bond_order": 0.9, "charge": -0.19, "angle_from_the_leaving_atom": 84}], "other_changing_bonds": [{"atoms": "O3–H17", "length_ang": 1.675, "bond_order": 0.13}, {"atoms": "O5–H18", "length_ang": 1.414, "bond_order": 0.26}, {"atoms": "O6–H18", "length_ang": 1.072, "bond_order": 0.57}], "other_imaginary_modes_counted_as_real_per_cm": ["20i"]}, {"point": "intermediate 1", "what": "an intermediate with the bond broken and a new group on the centre", "molecules": "SiH₄O + SiH₃⁻ + H₃O⁺ + 2 H₂O", "free_energy_at_25_C_kJ_per_mol": {"ωB97M-V": 108.0, "PBE0-D3(BJ)": 104.8, "r²SCAN-D4": 99.7, "LC-ωPBE-D3(BJ)": 121.9, "CCSD(T)": 120.5, "ωB97M-V in C-PCM": 118.8}, "energy_without_thermal_terms_by_ωB97M-V_kJ_per_mol": 81.1, "centre": "Si1", "centre's_charge": 1.02, "centre's_neighbours": [{"atoms": "Si1–Si2", "group": "SiH₃, which leaves", "length_ang": 4.231, "bond_order": 0, "charge": -0.18}, {"atoms": "Si1–O3", "group": "OH", "length_ang": 1.661, "bond_order": 0.74, "charge": -0.9, "hydrogen_bonds_accepted": 1, "angle_from_the_leaving_atom": 40}, {"atoms": "Si1–H7", "group": "H", "length_ang": 1.483, "bond_order": 0.91, "charge": -0.18, "angle_from_the_leaving_atom": 128}, {"atoms": "Si1–H8", "group": "H", "length_ang": 1.486, "bond_order": 0.91, "charge": -0.18, "angle_from_the_leaving_atom": 121}, {"atoms": "Si1–H9", "group": "H", "length_ang": 1.484, "bond_order": 0.92, "charge": -0.17, "angle_from_the_leaving_atom": 69}], "imaginary_modes_counted_as_real_per_cm": ["19i"]}, {"point": "saddle 2", "what": "Between the two ends of its descents, H13 moves from O4 to O3 and H19 moves from O3 to Si2.", "unstable_mode_per_cm": "307i", "that_mode_mostly_changes": ["Si2–H19", "O3–H19"], "free_energy_at_25_C_kJ_per_mol": {"ωB97M-V": 106.4, "PBE0-D3(BJ)": 101.7, "r²SCAN-D4": 94.7, "LC-ωPBE-D3(BJ)": 118.6, "CCSD(T)": 118.9, "ωB97M-V in C-PCM": 116.3}, "energy_without_thermal_terms_by_ωB97M-V_kJ_per_mol": 83.6, "note": "By ωB97M-V, with the thermal terms, it lies under a neighbouring minimum, and so is no barrier from that side.", "centre": "Si1", "centre's_charge": 1.01, "centre's_neighbours": [{"atoms": "Si1–Si2", "group": "SiH₃, which leaves", "length_ang": 4.169, "bond_order": 0, "charge": -0.12}, {"atoms": "Si1–O3", "group": "OH", "length_ang": 1.655, "bond_order": 0.76, "charge": -0.91, "hydrogen_bonds_accepted": 1, "angle_from_the_leaving_atom": 41}, {"atoms": "Si1–H7", "group": "H", "length_ang": 1.487, "bond_order": 0.91, "charge": -0.19, "angle_from_the_leaving_atom": 122}, {"atoms": "Si1–H8", "group": "H", "length_ang": 1.485, "bond_order": 0.92, "charge": -0.18, "angle_from_the_leaving_atom": 69}, {"atoms": "Si1–H9", "group": "H", "length_ang": 1.485, "bond_order": 0.91, "charge": -0.18, "angle_from_the_leaving_atom": 127}], "other_changing_bonds": [{"atoms": "Si2–H19", "length_ang": 1.984, "bond_order": 0.39}, {"atoms": "O3–H13", "length_ang": 1.476, "bond_order": 0.21}, {"atoms": "O3–H19", "length_ang": 1.12, "bond_order": 0.51}, {"atoms": "O4–H13", "length_ang": 1.045, "bond_order": 0.62}]}, {"point": "the products' complex", "molecules": "SiH₄O + SiH₄ + 3 H₂O", "free_energy_at_25_C_kJ_per_mol": {"ωB97M-V": -57.1, "PBE0-D3(BJ)": -38.2, "r²SCAN-D4": -50.1, "LC-ωPBE-D3(BJ)": -46.2, "CCSD(T)": -50.8, "ωB97M-V in C-PCM": -57.5}, "energy_without_thermal_terms_by_ωB97M-V_kJ_per_mol": -87.4, "centre": "Si1", "centre's_charge": 1.03, "centre's_neighbours": [{"atoms": "Si1–Si2", "group": "SiH₄, which leaves", "length_ang": 4.104, "bond_order": 0, "charge": 0.57}, {"atoms": "Si1–O5", "group": "OH", "length_ang": 1.651, "bond_order": 0.76, "charge": -0.9, "hydrogen_bonds_accepted": 1}, {"atoms": "Si1–H7", "group": "H", "length_ang": 1.486, "bond_order": 0.91, "charge": -0.18}, {"atoms": "Si1–H8", "group": "H", "length_ang": 1.481, "bond_order": 0.93, "charge": -0.17}, {"atoms": "Si1–H9", "group": "H", "length_ang": 1.485, "bond_order": 0.91, "charge": -0.19}]}], "barrier": {"at_25_C_kJ_per_mol": {"ωB97M-V": 132.0, "PBE0-D3(BJ)": 127.3, "r²SCAN-D4": 124.6, "LC-ωPBE-D3(BJ)": 141.9, "CCSD(T)": 149.2, "ωB97M-V in C-PCM": 143.1}, "range_over_the_methods_kJ_per_mol": 24.6, "that_range_as_percent_of_ωB97M-V's_barrier": 19, "by_ωB97M-V_it_runs": "from the separate reactants to saddle 1", "its_parts_by_ωB97M-V_kJ_per_mol": {"energy_in_a_vacuum": 170.5, "the_continuum": -75.8, "zero_point_energy": -0.8, "thermal_enthalpy": -1.5, "minus_T_times_entropy": 39.6}, "the_same_rise_by_the_structures'_B3LYP-D4_kJ_per_mol": 146.6}, "rates": [{"celsius": 25, "barrier_by_ωB97M-V_kJ_per_mol": 132.0, "log10_of_the_rate_per_second_in_pure_water": {"ωB97M-V": -10.3, "PBE0-D3(BJ)": -9.5, "r²SCAN-D4": -9.0, "LC-ωPBE-D3(BJ)": -12.1, "CCSD(T)": -13.3, "ωB97M-V in C-PCM": -12.3}}, {"celsius": 80, "barrier_by_ωB97M-V_kJ_per_mol": 139.9, "log10_of_the_rate_per_second_in_pure_water": {"ωB97M-V": -7.8, "PBE0-D3(BJ)": -7.1, "r²SCAN-D4": -6.7, "LC-ωPBE-D3(BJ)": -9.3, "CCSD(T)": -10.4, "ωB97M-V in C-PCM": -9.5}}, {"celsius": 160, "barrier_by_ωB97M-V_kJ_per_mol": 151.5, "log10_of_the_rate_per_second_in_pure_water": {"ωB97M-V": -5.3, "PBE0-D3(BJ)": -4.7, "r²SCAN-D4": -4.4, "LC-ωPBE-D3(BJ)": -6.5, "CCSD(T)": -7.4, "ωB97M-V in C-PCM": -6.7}}], "net_reaction": {"about": "That bond's reaction with the neutral reagent, between separate molecules in the continuum with no explicit water, each at 1 mol/L but for water, which is pure. Against eight measured equilibria, ωB97M-V's net reactions are 28 kJ/mol (109%) too favourable for the four in which HF replaces a borate's OH, and 6 (47%) off on average for the rest.", "smiles": "O + [SiH3][SiH3] >> O[SiH3] + [SiH4]", "free_energy_at_25_C_kJ_per_mol": {"ωB97M-V": -83.8, "PBE0-D3(BJ)": -62.8, "r²SCAN-D4": -75.6, "LC-ωPBE-D3(BJ)": -70.0, "CCSD(T)": -78.4, "ωB97M-V in C-PCM": -87.9}, "energy_without_thermal_terms_by_ωB97M-V_kJ_per_mol": -70.2}, "other_saddles_or_held_points": {"about": "These are the structures' own B3LYP-D4 energies, with no thermal terms, above the reactants' complex. None is on the paths above.", "list": [{"between": ["intermediate 1", "an adduct"], "is_a_saddle": true, "energy_kJ_per_mol": 129.2, "changing_bonds_ang": ["Si–Si 2.91"]}, {"between": ["the products' complex", "an adduct"], "is_a_saddle": true, "energy_kJ_per_mol": 129.2, "changing_bonds_ang": ["Si–Si 2.92", "O–H 1.52", "O–H 1.03"]}]}, "starts_in_the_search": 8438, "series": ["Si–SiH₃, with H or SiH₃ on the centre, in which what changes is the number of SiH₃ groups on the centre", "Si–SiH₃, with H or OH on the centre, in which what changes is the number of OH groups on the centre", "Si–SiH₃, with H or F on the centre, in which what changes is the number of F groups on the centre", "MH₃–M′H₃, in which what changes is the elements M and M′", "Si–SiH₃, with H or NH₂ on the centre, in which what changes is the number of NH₂ groups on the centre", "SiH₃–SiH₃ with each etchant"], "structures_ang": {"the separate cluster": ["Si 0.959 0.636 -0.232", "Si -0.959 -0.636 0.233", "H 0.786 1.385 -1.506", "H 1.211 1.614 0.860", "H 2.148 -0.247 -0.360", "H -1.225 -1.594 -0.873", "H -0.777 -1.407 1.492", "H -2.143 0.249 0.387"], "the reactants' complex": ["Si 0.541 -0.058 -2.843", "Si -0.514 1.479 -1.416", "O -0.503 -2.105 0.517", "O 0.524 1.105 2.473", "O 1.856 -0.796 1.009", "O -1.798 -0.361 2.208", "H 1.491 -0.914 -2.086", "H 1.300 0.663 -3.900", "H -0.466 -0.932 -3.500", "H -1.458 0.789 -0.502", "H 0.492 2.210 -0.601", "H -1.278 2.471 -2.219", "H -1.049 -1.544 1.124", "H -0.543 -2.998 0.891", "H -1.024 0.244 2.329", "H 0.488 1.939 1.980", "H 1.059 -1.329 0.763", "H 2.242 -0.518 0.165", "H -2.438 0.153 1.694", "H 1.078 0.503 1.915"], "saddle 1": ["Si 1.366 0.247 -0.251", "Si 1.169 1.326 2.472", "O 1.616 -0.275 -1.893", "O -1.788 0.054 1.281", "O -0.804 -0.981 -2.775", "O -2.236 -1.356 -0.780", "H 0.332 1.248 -0.569", "H 2.705 0.744 0.145", "H 0.943 -1.016 0.393", "H 1.761 2.719 2.335", "H 2.323 0.641 3.185", "H 0.273 1.579 3.679", "H -1.148 -0.251 -3.315", "H 2.277 -0.972 -2.029", "H -0.865 0.366 1.479", "H -2.328 0.862 1.269", "H 0.131 -0.723 -2.526", "H -1.603 -1.168 -1.624", "H -2.120 -2.286 -0.513", "H -2.003 -0.759 0.038"], "intermediate 1": ["Si 0.630 -1.593 -1.997", "Si 0.938 2.533 -1.109", "O 1.072 -0.599 -0.741", "O 0.081 -0.765 1.601", "O -0.753 1.631 2.043", "O -1.951 -2.334 1.269", "H 1.725 -2.549 -2.294", "H -0.585 -2.360 -1.619", "H 0.346 -0.774 -3.201", "H 2.161 3.433 -1.029", "H 0.126 3.215 -0.004", "H 0.245 3.195 -2.289", "H 0.516 -0.723 0.666", "H -0.425 2.188 1.306", "H -0.379 2.029 2.846", "H -0.255 0.180 1.810", "H -1.907 -3.147 1.798", "H -0.725 -1.383 1.514", "H 1.063 0.457 -0.916", "H -1.924 -2.635 0.345"], "saddle 2": ["Si 0.715 -1.493 -2.018", "Si 0.894 2.552 -1.025", "O 1.076 -0.531 -0.721", "O 0.061 -0.819 1.567", "O -0.801 1.558 2.112", "O -1.952 -2.407 1.155", "H -0.481 -2.323 -1.715", "H 0.432 -0.644 -3.204", "H 1.850 -2.399 -2.329", "H 0.193 3.187 -2.210", "H 2.122 3.437 -0.953", "H 0.082 3.214 0.087", "H 0.506 -0.726 0.626", "H -0.429 1.930 2.928", "H -0.477 2.143 1.397", "H -0.288 0.108 1.817", "H -1.920 -3.226 1.676", "H -0.735 -1.442 1.451", "H 1.041 0.579 -0.871", "H -1.890 -2.698 0.229"], "the products' complex": ["Si 0.014 -1.020 2.547", "Si 1.771 1.607 -0.072", "O 0.272 -1.944 -1.217", "O -2.269 0.874 -0.319", "O -0.527 -0.754 1.010", "O -1.377 -0.299 -2.653", "H -0.387 -2.366 3.034", "H -0.610 0.019 3.397", "H 1.493 -0.914 2.625", "H 0.712 1.636 -1.108", "H 2.810 2.613 -0.411", "H 1.192 1.936 1.252", "H 1.200 -1.743 -1.413", "H -0.255 -1.369 -1.830", "H -1.987 1.797 -0.231", "H -1.656 0.362 0.262", "H -0.162 -1.260 0.225", "H 2.396 0.263 -0.028", "H -1.725 0.208 -1.878", "H -0.904 0.355 -3.190"]}, "run_times": ["search by a learned potential (OrbMol-v2) plus a model of solvation, 2 runs (12 to 20 atoms): 287 to 1,143 s each on 16 vCPUs (AMD EPYC).", "convergence of saddles, with the descents to their ends, by B3LYP-D4 in C-PCM water, in PySCF, 6 runs (20 atoms): 464 to 867 s each on 4 vCPUs (AMD EPYC, Intel Xeon).", "relaxation of the lowest candidates by B3LYP-D4 in C-PCM water, in PySCF, 8 runs (3 to 20 atoms): 15 to 349 s each on 4 vCPUs (AMD EPYC).", "vibrations by B3LYP-D4 in C-PCM water, in PySCF, 5 runs (20 atoms): 204 to 297 s each on 16 vCPUs (AMD EPYC).", "search by a learned potential (OrbMol-v2) plus a model of solvation, 4 runs (3 to 8 atoms): 10 to 21 s each on 4 vCPUs (AMD EPYC).", "vibrations by B3LYP-D4 in C-PCM water, in PySCF, 5 runs (3 to 12 atoms): 7 to 235 s each on 4 vCPUs (AMD EPYC, Intel Xeon).", "def2-TZVPD single points in PySCF, in four functionals in SMD water, and in ωB97M-V also in C-PCM and a vacuum, 10 runs (3 to 20 atoms): 18 to 331 s each on 4 vCPUs (AMD EPYC, Intel Xeon)."]}